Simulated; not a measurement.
{"material": "AlN with Y on 41.7% of the cation sites, stress-free", "series": ["AlN with 20 X on cation sites, in a cell of 48 formula units, stress-free: the element X changes", "AlN with n Y on cation sites, in a cell of 48 formula units, stress-free: the number n changes"], "method": "Plane-wave PAW DFT in our DFT code, with static nuclei, in a neutral periodic cell of 48 formula units, Al28Y20N48. Structures were searched with the learned potential PET-MAD, which also proposed the steps, and relaxed on r²SCAN+rVV10's forces at the k-point (¼, ¼, ¼). Values in r²SCAN, PBEsol and LDA are each relaxed again in that functional, on its own lattice, and HSE06's are single points on the r²SCAN+rVV10 structures. Energies, gaps and charges are taken on four k-points that include Γ, after a search for lower electronic states, which also tries spin in the main method, and in the others if the gap is narrow. A gap is between the last filled and the first empty level there, a defect's included. The smooth cutoff is centred at 570 eV, or 510 eV in HSE06. The cell's size and c/a are free, and it keeps its hexagonal or cubic shape. The cations are in one fixed quasi-random arrangement. Coordinations are Hoppe's effective ones, with their weighted bond lengths. The layered structure is the wurtzite's own cell, relaxed with each column's mean buckling held at zero, so it needn't be a minimum. Rock salt and zinc blende have a quasi-random arrangement of their own. Two cells' levels are lined up by the mean electrostatic potential at their N atoms. There is no vibrational, surface or interface energy.", "known_errors": ["The checks against measurements give mean differences, for r²SCAN+rVV10 unless another method is named. Our marks were set beforehand. A value's is in brackets, and changes between compositions or stresses have to be within 50% of their size, with 80% going the right way.", "The lattice constant a, against AlScN and GaScN films: 0.8% off on 13 values (mark 1%); the changes are 31% off; 9 of 9 go the right way. This met our marks.", "The ratio c/a, against AlScN, AlBN, GaScN and ZnMgO films: 0.9% off on 20 values (mark 1.5%); the changes are 33% off; 12 of 12 go the right way. This met our marks.", "The HSE06 gap, against AlScN, AlBN, AlYN and ZnMgO films: 12% off on 13 values (mark 10%); the changes are 39% off; 7 of 8 go the right way. This missed our marks.", "The dopant's share past which rock salt is lower than wurtzite, against where it first appears in films: 33% off on 4 values (mark 25%). This missed our marks. It's 49% against 35 to 40% in AlScN, 37% against 58% in ZnMgO, and 19% against 30% in AlCrN.", "Other dopants weren't checked, nor the effects of vacancies or strain.", "VASP's r²SCAN+rVV10 differs by 1% on 7 energies (of 339 meV per formula unit on average).", "In undoped crystals, on 33 energies (of 350 meV per formula unit on average), the differences from the RPA are 3% for r²SCAN+rVV10, 5% for r²SCAN, 9% for PBEsol, 6% for LDA and 4% for HSE06.", "A doped cell's stress-free phases are searched twice, the second time harder. So a lower form may remain.", "Another quasi-random arrangement of the dopants changed 36 energies between phases by 5% on average, and 27 meV per formula unit at most."], "doubts": ["Some of these results are doubtful; see the notes after them."], "energy_over_the_wurtzite_phase_meV_per_formula_unit": {"layered hexagonal (held flat)": {"r²SCAN+rVV10": 157.2, "r²SCAN": 162.6, "PBEsol": 123.5, "LDA": 124.5, "HSE06": 150.0, "methods_agree_on_the_sign": "yes"}, "rock salt": {"r²SCAN+rVV10": 221.1, "PBEsol": 167.1, "LDA": 159.0, "HSE06": 231.7, "methods_agree_on_the_sign": "yes among these, but there is no value in r²SCAN"}, "zinc blende": {"r²SCAN+rVV10": 100.5, "r²SCAN": 100.6, "PBEsol": 99.9, "LDA": 101.1, "HSE06": 107.5, "methods_agree_on_the_sign": "yes"}}, "lowest_of_these": {"r²SCAN+rVV10": "wurtzite", "r²SCAN": "wurtzite", "PBEsol": "wurtzite", "LDA": "wurtzite", "HSE06": "wurtzite"}, "changes": {"from": "AlN, stress-free", "the layered hexagonal (held flat) phase's energy over the wurtzite phase's, in meV per formula unit": {"r²SCAN+rVV10": -60.2, "r²SCAN": -64.8, "PBEsol": -61.2, "LDA": -56.7, "HSE06": -65.9, "methods_agree_on_the_sign": "yes"}, "the rock salt phase's energy over the wurtzite phase's, in meV per formula unit": {"r²SCAN+rVV10": -79.8, "PBEsol": -41.6, "LDA": -35.0, "HSE06": -58.7, "methods_agree_on_the_sign": "yes among these, but there is no value in r²SCAN"}, "the zinc blende phase's energy over the wurtzite phase's, in meV per formula unit": {"r²SCAN+rVV10": 52.6, "r²SCAN": 52.3, "PBEsol": 55.4, "LDA": 56.0, "HSE06": 55.2, "methods_agree_on_the_sign": "yes"}, "the wurtzite phase's gap, in eV": {"r²SCAN+rVV10": -2.0, "r²SCAN": -1.98, "PBEsol": -1.68, "LDA": -1.91, "HSE06": -2.03, "methods_agree_on_the_sign": "yes"}, "the wurtzite phase's last filled and first empty levels, in eV": {"HSE06": [0.36, -1.67]}}, "phases": {"wurtzite": {"search": "PET-MAD relaxed 51 starts, of which 51 kept this phase, and r²SCAN+rVV10 refined 2.", "r²SCAN+rVV10": {"a_A": 3.415, "c_A": 5.204, "c_over_a": 1.524, "mean_u": 0.3967, "least_and_most_buckling_of_a_column_A": [0.22, 0.77], "volume_per_cation_site_A3": 26.28, "by_element": {"Al": {"coordination": 3.9, "bond_A": 1.929, "bader_charge_e": 2.48}, "Y": {"coordination": 4.0, "bond_A": 2.233, "bader_charge_e": 1.96}, "N": {"coordination": 3.4, "bond_A": 1.995, "bader_charge_e": -2.26}}}, "r²SCAN": {"a_A": 3.419, "c_A": 5.22}, "PBEsol": {"a_A": 3.417, "c_A": 5.181}, "LDA": {"a_A": 3.391, "c_A": 5.136}, "gap_eV": {"r²SCAN+rVV10": 2.89, "r²SCAN": 2.92, "PBEsol": 2.43, "LDA": 2.51, "HSE06": 3.6}}, "layered hexagonal (held flat)": {"r²SCAN+rVV10": {"a_A": 3.588, "c_A": 4.617, "c_over_a": 1.287, "mean_u": 0.5, "least_and_most_buckling_of_a_column_A": [0.0, 0.0], "volume_per_cation_site_A3": 25.74, "by_element": {"Al": {"coordination": 3.9, "bond_A": 1.967, "bader_charge_e": 2.48}, "Y": {"coordination": 4.6, "bond_A": 2.263, "bader_charge_e": 1.97}, "N": {"coordination": 3.6, "bond_A": 2.041, "bader_charge_e": -2.27}}}, "r²SCAN": {"a_A": 3.594, "c_A": 4.639}, "PBEsol": {"a_A": 3.594, "c_A": 4.578}, "LDA": {"a_A": 3.567, "c_A": 4.537}, "gap_eV": {"r²SCAN+rVV10": 1.73, "r²SCAN": 1.76, "PBEsol": 1.36, "LDA": 1.3, "HSE06": 2.4}, "last_filled_and_first_empty_levels'_shifts_from_the_wurtzite_phase_eV": {"HSE06": [0.8, -0.41]}}, "rock salt": {"search": "PET-MAD relaxed 67 starts, of which 65 kept this phase, and r²SCAN+rVV10 refined 6.", "r²SCAN+rVV10": {"a_A": 4.537, "volume_per_cation_site_A3": 23.35, "by_element": {"Al": {"coordination": 4.5, "bond_A": 2.011, "bader_charge_e": 2.48}, "Y": {"coordination": 5.6, "bond_A": 2.344, "bader_charge_e": 1.99}, "N": {"coordination": 4.2, "bond_A": 2.096, "bader_charge_e": -2.28}}}, "PBEsol": {"a_A": 4.514}, "LDA": {"a_A": 4.477}, "gap_eV": {"r²SCAN+rVV10": 1.87, "PBEsol": 1.34, "LDA": 1.28, "HSE06": 2.58}, "last_filled_and_first_empty_levels'_shifts_from_the_wurtzite_phase_eV": {"HSE06": [0.58, -0.45]}}, "zinc blende": {"search": "PET-MAD relaxed 51 starts, of which 51 kept this phase, and r²SCAN+rVV10 refined 2.", "r²SCAN+rVV10": {"a_A": 4.716, "volume_per_cation_site_A3": 26.22, "by_element": {"Al": {"coordination": 3.9, "bond_A": 1.926, "bader_charge_e": 2.47}, "Y": {"coordination": 4.0, "bond_A": 2.238, "bader_charge_e": 1.94}, "N": {"coordination": 3.3, "bond_A": 1.991, "bader_charge_e": -2.25}}}, "r²SCAN": {"a_A": 4.727}, "PBEsol": {"a_A": 4.715}, "LDA": {"a_A": 4.675}, "gap_eV": {"r²SCAN+rVV10": 2.54, "r²SCAN": 2.6, "PBEsol": 2.12, "LDA": 2.16, "HSE06": 3.28}, "last_filled_and_first_empty_levels'_shifts_from_the_wurtzite_phase_eV": {"HSE06": [0.07, -0.26]}}}, "r²SCAN+rVV10_structure_of_the_wurtzite_phase": {"cell_A": [[10.245, 0.0, 0.0], [0.0, 11.83, 0.0], [0.0, 0.0, 10.407]], "fractional_positions": {"Al": "0.0004 0.0076 0.9865; 0.1660 0.2377 0.9924; 0.9903 0.0123 0.5087; 0.1409 0.2562 0.5118; 0.9926 0.1694 0.7531; 0.1524 0.4084 0.7542; 0.9911 0.6698 0.2688; 0.1490 0.9221 0.2590; 0.9863 0.4929 0.5206; 0.9894 0.6701 0.7442; 0.1557 0.9211 0.7501; 0.3348 0.1752 0.2641; 0.5061 0.4074 0.2687; 0.5186 0.2491 0.5051; 0.5030 0.7522 0.0001; 0.5230 0.9229 0.2557; 0.5098 0.9079 0.7522; 0.8346 0.2507 0.9852; 0.6836 0.0021 0.5124; 0.8362 0.2506 0.5221; 0.6790 0.1637 0.7433; 0.8301 0.4147 0.7483; 0.6595 0.4923 0.9959; 0.8431 0.9079 0.2600; 0.6870 0.4986 0.5130; 0.8329 0.7401 0.5097; 0.6756 0.6656 0.7578; 0.8455 0.9190 0.7383", "Y": "0.0058 0.1522 0.2434; 0.1569 0.4074 0.2432; 0.9875 0.4945 0.9777; 0.1419 0.7671 0.0100; 0.1433 0.7650 0.4909; 0.3362 0.9966 0.0064; 0.5053 0.2527 0.0016; 0.3385 0.0063 0.4747; 0.3257 0.1600 0.7283; 0.5113 0.4169 0.7299; 0.3331 0.4964 0.9979; 0.3352 0.6775 0.2455; 0.3250 0.4876 0.4909; 0.5236 0.7571 0.5023; 0.3258 0.6805 0.7490; 0.6831 0.9983 0.9816; 0.6747 0.1595 0.2601; 0.8307 0.4175 0.2575; 0.8287 0.7578 0.9909; 0.6712 0.6612 0.2370", "N": "0.9981 0.9760 0.1715; 0.1874 0.2296 0.1764; 0.9872 0.1705 0.4613; 0.1279 0.4072 0.4550; 0.0009 0.0093 0.6899; 0.1367 0.2569 0.6922; 0.9986 0.1678 0.9422; 0.1617 0.3902 0.9407; 0.9959 0.5275 0.1906; 0.1439 0.7634 0.2387; 0.9762 0.6476 0.4547; 0.1361 0.9491 0.4318; 0.9943 0.4990 0.7097; 0.1349 0.7653 0.7080; 0.9928 0.6678 0.9206; 0.1518 0.9385 0.9288; 0.3432 0.0048 0.2334; 0.4893 0.2519 0.2221; 0.3270 0.1997 0.4574; 0.5340 0.4083 0.4602; 0.3363 0.9654 0.6975; 0.5224 0.2328 0.6866; 0.3233 0.1706 0.9373; 0.5108 0.4240 0.9362; 0.3498 0.4877 0.2349; 0.5085 0.7769 0.1871; 0.3333 0.6755 0.4674; 0.5379 0.9352 0.4348; 0.3068 0.4916 0.7125; 0.5284 0.7514 0.7106; 0.3361 0.6846 0.9778; 0.5090 0.8985 0.9313; 0.6872 0.9805 0.1982; 0.8404 0.2505 0.1680; 0.6822 0.1645 0.4727; 0.8341 0.4078 0.4757; 0.6764 0.9966 0.6998; 0.8352 0.2505 0.7037; 0.6852 0.1743 0.9268; 0.8053 0.4054 0.9323; 0.6443 0.4798 0.1795; 0.8532 0.7571 0.2070; 0.6913 0.6491 0.4494; 0.8406 0.9153 0.4534; 0.6939 0.5152 0.6933; 0.8310 0.7528 0.6972; 0.6497 0.6525 0.9500; 0.8637 0.9268 0.9152"}}, "notes_on_the_results": {"doubts": ["In r²SCAN, the rock salt phase distorted past our own limit of 0.40 Å rms. It ended 0.45 Å rms from that lattice's sites."]}, "run_times": ["one phase's search with PET-MAD, and its r²SCAN+rVV10 relaxations in our DFT code, 3 runs (96 atoms): 180 to 443 s each on 4 vCPUs (AMD EPYC).", "one phase's search with PET-MAD, and its r²SCAN+rVV10 relaxations in our DFT code, 3 runs (96 atoms): 226 to 629 s each on 8 vCPUs (AMD EPYC).", "one route's r²SCAN+rVV10 relaxations and elastic bands in our DFT code, with starts and steps from PET-MAD (96 atoms): 957 s on 4 vCPUs (AMD EPYC).", "r²SCAN+rVV10 single points in our DFT code, with a search for lower electronic states and Bader charges (96 atoms): 627 s on 16 vCPUs (AMD EPYC).", "the phases, bands and saddle relaxed again in r²SCAN, in our DFT code, with steps from PET-MAD (96 atoms): 1,127 s on 8 vCPUs (AMD EPYC).", "r²SCAN single points in our DFT code, with a search for lower electronic states (96 atoms): 155 s on 16 vCPUs (AMD EPYC).", "the phases, bands and saddle relaxed again in PBEsol, in our DFT code, with steps from PET-MAD (96 atoms): 685 s on 8 vCPUs (AMD EPYC).", "PBEsol single points in our DFT code, with a search for lower electronic states (96 atoms): 69 s on 16 vCPUs (AMD EPYC).", "the phases, bands and saddle relaxed again in LDA, in our DFT code, with steps from PET-MAD (96 atoms): 617 s on 8 vCPUs (AMD EPYC).", "LDA single points in our DFT code, with a search for lower electronic states (96 atoms): 57 s on 16 vCPUs (AMD EPYC).", "HSE06 single points in our DFT code, with a search for lower electronic states (96 atoms): 45 s on one H200."]}